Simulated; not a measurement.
{"material": "amorphous Al₀.₉Ho₀.₁O₁.₅ on Si", "family": "amorphous insulators on silicon, germanium and other cubic channels", "design": {"channel": "Si", "host": "Al", "guest": "Ho", "share": 0.1, "nitrogen": 0}, "what": "one cell of amorphous Al₀.₉Ho₀.₁O₁.₅", "formula": "Al43Ho5O72", "method": "Quenched from the melt with the learned potential PET-MAD, which also gave the vibrations, and relaxed with its cell in r²SCAN (our DFT code). The gap with vibrations is from one snapshot, so its difference from the gap at rest is noisy. A gap is at Γ. It passes over one filled level for every 20 anions, and up to as many empty ones that are spread over fewer than ten atoms. Our DFT code is version 0.2.0, and VASP is version 6.6.1, in our patched build r10. PET-MAD gives forces in two ways, as the gradient of its energy and by a quicker direct prediction, which needn't agree with it. This cell was quenched with the gradient, and the glasses in the method's own check against measurements with the direct forces. The optical permittivity is from r²SCAN in VASP.", "check_against_measurements": {"summary": "This method failed its check, against internal photoemission from one group on 12 channels and photoemission from seven groups on silicon. Between channels, a change in the insulator's conduction edge over the channel's valence edge was 0.68 eV off (root mean square), where 0.5 was allowed and predicting no change gives 0.70. A change of insulator was 0.69 eV off for electrons, against 0.64, and 0.87 for holes, against 0.92. Without silica, both were about twice as far off as predicting no change. Against internal photoemission, the conduction edges of insulators other than silica lay 0.5 eV too low on silicon, on average, and 0.5 eV too high on germanium. Barriers for holes were 0.7 eV too high on average, and Al₂O₃'s and HfO₂'s on silicon 0.9 to 2.3 eV too high. Nine of the alloy channels weren't compared, SiGe among them. The channel's gap, which the barrier for electrons subtracts, is unchecked, as are the density, the permittivity and the bonds.", "properties": {}}, "known_limit": "Where our DFT code holds a lanthanide's 4f shell in the core, it uses pslibrary's PAW files with an added f projector. That projector was set by agreement with VASP, so a repeat in VASP isn't wholly independent.", "caveats": ["The learned potential treated Ho as Y. DFT has Ho with its 4f shell in the core, so the edges leave out any 4f levels.", "By our own rule, a cell is partly crystallised if its cations' strongest Bragg peak is over half a perfect crystal's. Glassy ones have 0.15 to 0.4 of it, and some lie between.", "The hybrid's gaps of these glasses can miss those of real films by about 2 eV either way. Silica's is 9.9 eV against a measured 8.9 (Afanas'ev and Stesmans, 2000)."], "quench_ps": 14.1, "partly_crystallised": false, "density_g_cm3": 3.637, "optical_permittivity_zz": 2.773, "gap_ev": {"r2scan": 4.295, "hse06": 5.376, "dielectric_dependent_pbe0": 7.207, "dielectric_dependent_pbe0_with_vibrations": 6.869}, "cations": {"Al": {"anions_around": 4.372, "median_bond_angstrom": 1.791}, "Ho": {"anions_around": 6.2, "median_bond_angstrom": 2.274}}, "largest_force_left_ev_angstrom": 0.047, "structure_from_learned_potential": {"lattice_angstrom": [[11.281, 0.0, 0.0], [0.0, 11.281, 0.0], [0.0, 0.0, 11.281]], "sites_fractional": [["O", 0.39, 0.0762, 0.7287], ["O", 0.3172, 0.841, 0.8024], ["O", 0.4873, 0.9057, 0.5686], ["O", 0.5969, 0.4953, 0.3177], ["O", 0.5552, 0.8887, 0.8077], ["Al", 0.1357, 0.0103, 0.5746], ["Al", 0.2153, 0.6, 0.0025], ["O", 0.5157, 0.6906, 0.4392], ["O", 0.6034, 0.8742, 0.3374], ["Ho", 0.8346, 0.7503, 0.5097], ["O", 0.3902, 0.0101, 0.3979], ["O", 0.719, 0.8796, 0.9771], ["Al", 0.3661, 0.6499, 0.2812], ["O", 0.0954, 0.4874, 0.0093], ["Al", 0.6341, 0.3716, 0.8031], ["O", 0.7601, 0.177, 0.0011], ["Al", 0.6213, 0.5511, 0.9555], ["O", 0.386, 0.2742, 0.8959], ["O", 0.3498, 0.5055, 0.3354], ["Al", 0.3888, 0.035, 0.5685], ["Al", 0.2648, 0.9287, 0.3453], ["Ho", 0.283, 0.3275, 0.2544], ["Al", 0.5752, 0.9308, 0.957], ["Al", 0.4016, 0.0242, 0.0984], ["Al", 0.4422, 0.7251, 0.0794], ["O", 0.7294, 0.6361, 0.884], ["O", 0.0359, 0.9526, 0.0676], ["O", 0.8712, 0.2891, 0.3348], ["Al", 0.7198, 0.2603, 0.3468], ["O", 0.9796, 0.0571, 0.5444], ["Ho", 0.8505, 0.0137, 0.0125], ["O", 0.6852, 0.0341, 0.6252], ["O", 0.8911, 0.7362, 0.0767], ["Al", 0.8907, 0.3267, 0.6913], ["O", 0.6689, 0.3156, 0.486], ["Al", 0.2946, 0.0002, 0.826], ["Ho", 0.3602, 0.513, 0.7035], ["O", 0.1758, 0.1883, 0.1269], ["O", 0.5168, 0.4756, 0.0635], ["O", 0.4986, 0.489, 0.5587], ["Al", 0.8334, 0.6378, 0.1844], ["Al", 0.415, 0.2285, 0.7487], ["Al", 0.0696, 0.4021, 0.8718], ["Al", 0.4597, 0.7635, 0.8145], ["O", 0.0446, 0.2599, 0.6801], ["Al", 0.2609, 0.227, 0.9921], ["O", 0.7218, 0.5527, 0.1165], ["O", 0.6708, 0.7675, 0.6109], ["O", 0.4418, 0.2938, 0.3599], ["O", 0.4943, 0.1504, 0.5339], ["Al", 0.6134, 0.9014, 0.6576], ["O", 0.5178, 0.468, 0.8388], ["Al", 0.6386, 0.1868, 0.5983], ["Al", 0.8243, 0.3142, 0.9769], ["Al", 0.5764, 0.6401, 0.5774], ["O", 0.4537, 0.8793, 0.0521], ["O", 0.5086, 0.6855, 0.2121], ["O", 0.661, 0.2909, 0.1977], ["O", 0.1353, 0.2573, 0.8984], ["O", 0.5042, 0.6848, 0.9449], ["Al", 0.6323, 0.147, 0.1158], ["Al", 0.9767, 0.2461, 0.2315], ["O", 0.4795, 0.1193, 0.2034], ["Al", 0.1288, 0.0442, 0.1543], ["O", 0.009, 0.0961, 0.2582], ["O", 0.0854, 0.3635, 0.2581], ["O", 0.7712, 0.6927, 0.314], ["O", 0.8477, 0.9305, 0.3822], ["O", 0.23, 0.6508, 0.6351], ["O", 0.2702, 0.9241, 0.5765], ["Al", 0.1801, 0.2869, 0.5964], ["O", 0.1592, 0.0458, 0.7611], ["O", 0.5697, 0.2513, 0.7299], ["O", 0.5458, 0.074, 0.0031], ["Al", 0.9715, 0.9, 0.7567], ["Al", 0.0602, 0.1582, 0.7973], ["O", 0.145, 0.4272, 0.5247], ["O", 0.7362, 0.035, 0.1719], ["Al", 0.6225, 0.4436, 0.1719], ["O", 0.3123, 0.3217, 0.6746], ["O", 0.932, 0.8287, 0.8877], ["O", 0.8564, 0.8922, 0.6569], ["O", 0.9295, 0.3232, 0.0973], ["O", 0.9228, 0.3354, 0.8553], ["Al", 0.4898, 0.1394, 0.3697], ["Al", 0.4089, 0.4202, 0.9616], ["O", 0.716, 0.5809, 0.5169], ["Al", 0.7125, 0.9776, 0.3157], ["Al", 0.7391, 0.4373, 0.5584], ["Al", 0.4777, 0.847, 0.423], ["Al", 0.4789, 0.4392, 0.412], ["O", 0.1443, 0.7297, 0.9755], ["O", 0.4731, 0.6724, 0.6948], ["O", 0.2152, 0.1462, 0.5352], ["Al", 0.6187, 0.6605, 0.3233], ["Al", 0.845, 0.0523, 0.6419], ["O", 0.0862, 0.854, 0.6686], ["O", 0.1216, 0.947, 0.4033], ["Al", 0.2324, 0.802, 0.6688], ["O", 0.9944, 0.6267, 0.5224], ["O", 0.9564, 0.5522, 0.2246], ["O", 0.6558, 0.1181, 0.3706], ["O", 0.2639, 0.9766, 0.1947], ["O", 0.3108, 0.3593, 0.0756], ["Al", 0.1022, 0.5605, 0.616], ["Al", 0.0239, 0.804, 0.0162], ["O", 0.7459, 0.4167, 0.7112], ["O", 0.9344, 0.0558, 0.8036], ["O", 0.0877, 0.4957, 0.7545], ["Al", 0.801, 0.7521, 0.9407], ["O", 0.3353, 0.7896, 0.3508], ["O", 0.8028, 0.203, 0.6515], ["Al", 0.9795, 0.0099, 0.3928], ["Al", 0.0207, 0.4463, 0.136], ["Ho", 0.9871, 0.4642, 0.4091], ["O", 0.8923, 0.4042, 0.5542], ["O", 0.3071, 0.5283, 0.9011], ["O", 0.307, 0.6508, 0.1272], ["O", 0.699, 0.3966, 0.9446], ["O", 0.3016, 0.0646, 0.9729]]}, "structure_after_r2scan": {"lattice_angstrom": [[11.288, -0.09, -0.214], [-0.09, 11.303, -0.039], [-0.214, -0.039, 11.228]], "sites_fractional": [["O", 0.3886, 0.078, 0.7217], ["O", 0.3257, 0.8494, 0.7974], ["O", 0.4773, 0.8932, 0.5758], ["O", 0.5975, 0.4827, 0.3163], ["O", 0.5637, 0.886, 0.8105], ["Al", 0.1426, 0.0532, 0.5865], ["Al", 0.2177, 0.5985, 0.002], ["O", 0.5135, 0.6842, 0.4372], ["O", 0.6025, 0.8832, 0.3586], ["Ho", 0.8323, 0.7543, 0.5056], ["O", 0.3856, 0.0035, 0.3982], ["O", 0.7203, 0.8811, 0.9939], ["Al", 0.3767, 0.6418, 0.2838], ["O", 0.097, 0.4867, 0.0139], ["Al", 0.6333, 0.3742, 0.797], ["O", 0.7689, 0.1669, 0.0099], ["Al", 0.6201, 0.5489, 0.9557], ["O", 0.3842, 0.2703, 0.8958], ["O", 0.356, 0.4973, 0.336], ["Al", 0.3921, 0.0251, 0.5664], ["Al", 0.2711, 0.9193, 0.3252], ["Ho", 0.2779, 0.3229, 0.2555], ["Al", 0.5811, 0.9338, 0.9598], ["Al", 0.4042, 0.018, 0.0928], ["Al", 0.4501, 0.723, 0.0825], ["O", 0.7256, 0.6373, 0.8877], ["O", 0.0421, 0.9474, 0.0732], ["O", 0.8644, 0.3062, 0.3374], ["Al", 0.7154, 0.2671, 0.3499], ["O", 0.9927, 0.0529, 0.5301], ["Ho", 0.8545, 0.0083, 0.0561], ["O", 0.6875, 0.03, 0.632], ["O", 0.8926, 0.7378, 0.0813], ["Al", 0.891, 0.33, 0.6844], ["O", 0.6569, 0.3238, 0.4842], ["Al", 0.2948, 0.0055, 0.8211], ["Ho", 0.3609, 0.5172, 0.7009], ["O", 0.1899, 0.1749, 0.1397], ["O", 0.5188, 0.4703, 0.0585], ["O", 0.5003, 0.4882, 0.5613], ["Al", 0.8346, 0.6387, 0.1858], ["Al", 0.4166, 0.2302, 0.7481], ["Al", 0.0681, 0.4033, 0.8759], ["Al", 0.4621, 0.7648, 0.8171], ["O", 0.0459, 0.2658, 0.676], ["Al", 0.2622, 0.2209, 0.9978], ["O", 0.7227, 0.5488, 0.1177], ["O", 0.6726, 0.766, 0.6134], ["O", 0.4387, 0.2831, 0.3589], ["O", 0.4964, 0.1395, 0.5312], ["Al", 0.6134, 0.8975, 0.6604], ["O", 0.5155, 0.4653, 0.8341], ["Al", 0.641, 0.1821, 0.5938], ["Al", 0.8237, 0.305, 0.9721], ["Al", 0.5741, 0.6398, 0.5802], ["O", 0.4628, 0.8759, 0.0492], ["O", 0.5184, 0.6817, 0.2173], ["O", 0.6579, 0.2865, 0.1967], ["O", 0.1336, 0.2589, 0.9057], ["O", 0.5029, 0.6798, 0.9457], ["Al", 0.6291, 0.1438, 0.1179], ["Al", 0.9607, 0.2564, 0.2325], ["O", 0.4865, 0.1079, 0.2048], ["Al", 0.1347, 0.0319, 0.1727], ["O", 0.9778, 0.1041, 0.2401], ["O", 0.0817, 0.3641, 0.2612], ["O", 0.7715, 0.6926, 0.3136], ["O", 0.8505, 0.9296, 0.3786], ["O", 0.2306, 0.6559, 0.6396], ["O", 0.2464, 0.936, 0.5715], ["Al", 0.178, 0.3042, 0.5954], ["O", 0.1632, 0.0668, 0.7497], ["O", 0.5717, 0.2489, 0.7256], ["O", 0.544, 0.0758, 0.9991], ["Al", 0.9664, 0.8976, 0.7613], ["Al", 0.0552, 0.1671, 0.798], ["O", 0.1422, 0.4443, 0.5328], ["O", 0.7236, 0.0336, 0.1843], ["Al", 0.6241, 0.4381, 0.1686], ["O", 0.3151, 0.3267, 0.6741], ["O", 0.9211, 0.8351, 0.8931], ["O", 0.8668, 0.8934, 0.6414], ["O", 0.924, 0.3332, 0.0962], ["O", 0.9232, 0.3232, 0.8511], ["Al", 0.4891, 0.1316, 0.3677], ["Al", 0.4043, 0.416, 0.9601], ["O", 0.7088, 0.5847, 0.5046], ["Al", 0.7103, 0.9821, 0.3286], ["Al", 0.7359, 0.4438, 0.5551], ["Al", 0.4763, 0.8389, 0.4259], ["Al", 0.4845, 0.4254, 0.4153], ["O", 0.1417, 0.7247, 0.9789], ["O", 0.4757, 0.6729, 0.6969], ["O", 0.2058, 0.1743, 0.5152], ["Al", 0.6255, 0.6416, 0.3352], ["Al", 0.8505, 0.0517, 0.6361], ["O", 0.0897, 0.8336, 0.7179], ["O", 0.1211, 0.9614, 0.3278], ["Al", 0.227, 0.8079, 0.671], ["O", 0.9899, 0.6366, 0.524], ["O", 0.9601, 0.5577, 0.2286], ["O", 0.662, 0.1234, 0.3843], ["O", 0.2799, 0.9625, 0.1767], ["O", 0.3126, 0.3553, 0.078], ["Al", 0.0951, 0.5735, 0.6265], ["Al", 0.0246, 0.8025, 0.0151], ["O", 0.7462, 0.417, 0.7074], ["O", 0.9388, 0.0572, 0.7867], ["O", 0.0705, 0.4999, 0.7589], ["Al", 0.7962, 0.756, 0.947], ["O", 0.3349, 0.7815, 0.35], ["O", 0.8076, 0.203, 0.6305], ["Al", 0.9819, 0.0123, 0.3762], ["Al", 0.0209, 0.4522, 0.1391], ["Ho", 0.9879, 0.4725, 0.4111], ["O", 0.8887, 0.4149, 0.5522], ["O", 0.3015, 0.5224, 0.8977], ["O", 0.3159, 0.6458, 0.1266], ["O", 0.701, 0.3904, 0.94], ["O", 0.3029, 0.0642, 0.9671]]}, "run_times": ["r²SCAN and HSE06 on the channel's crystal in our DFT code (8 atoms): 26 s on 16 vCPUs (Intel Xeon).", "melt and quench of the insulator on the channel with PET-MAD, 10 runs (234 atoms): 1,118 to 1,549 s each on 16 vCPUs (AMD EPYC).", "r²SCAN relaxation of the stack in our DFT code, 10 runs (234 atoms): 147 to 346 s each on 16 vCPUs (Intel Xeon).", "melt, quench and vibrations of the glass with PET-MAD, on its energy's gradient, 6 runs (120 atoms): 3,634 to 5,535 s each on 4 vCPUs (AMD EPYC).", "r²SCAN relaxation of the glass in our DFT code, 6 runs (120 atoms): 123 to 240 s each on 16 vCPUs (AMD EPYC).", "levels of the glass in our DFT code, once with HSE06 and twice with dielectric-dependent PBE0, 6 runs (120 atoms): 169 to 251 s each on 16 vCPUs (AMD EPYC, Intel Xeon)."]}